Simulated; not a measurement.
{"property": "the formation energy and dipole of a step, from a vicinal face", "crystal": "fcc Co", "terrace": "(111)", "step": "the A step (close-packed, with a square microfacet)", "vicinal_face": "(223)", "PBEsol_sizes_ang": {"terraces' width": 9.89, "step's period": 2.45, "step's height": 2.0}, "series": ["The A step (close-packed, with a square microfacet) on fcc Co(111), by the terraces' width", "The A step (close-packed, with a square microfacet) between (111) terraces, on the (223) faces of fcc crystals, by the crystal"], "method": "Plane-wave PAW DFT in VASP 6.6.1, in r²SCAN+rVV10, PBEsol, RPBE and LDA, with the dataset Co (made for PBE), a cutoff of 400 eV and 0.3 eV of first-order Methfessel–Paxton smearing, from which the energies are extrapolated to none. In rVV10, b is 11.95. PBEsol relaxed the atoms, keeping their symmetry, until no force passed 0.006 eV/Å, with rough real-space projectors and 32 k-points in the whole zone. Each method's energy is a single point on that structure, stretched to the method's own bulk lattice, on 168 k-points in PBEsol and as dense a mesh in the others. Each slab's energy includes a small correction for the truncation of its Ewald sum. The runs began ferromagnetic, with collinear spins. There is no spin–orbit, zero-point or thermal term. No reconstruction was tried, though some real faces and edges have one.", "definitions": "A vicinal face is a regular staircase of terraces and steps, each one layer high. The step's energy is the face's energy less that of its terraces, for each period or length of step, so it includes the steps' interaction at this spacing. The terraces' part is read from a straight line through the energies of relaxed flat slabs of 4 to 13 layers, whose single points have 2025 k-points, at as many Co atoms for the area projected on the terrace. That fit, and the mean that gives the terrace's work function, weight the thicker slabs more. The dipole is the fall in the work function from the flat terrace's, times the face's area for each period of step and the vacuum's permittivity, and is positive with its positive end outward. Each slab was cut from the bulk crystal with a centre of inversion, so that its two faces are alike, and no atom is held. Lengths are in Å, and atoms are listed from the outermost in. Neighbours are those within 2.94 Å as cut. An atom's move and the mean change in its distances to them are from the slab as cut. Its d centre is the mean energy of its filled d states, relative to the Fermi level. Its moment is that within its PAW sphere.", "known_errors": "This method missed our check against 13 measured step energies, some of which are free energies at high temperature. r²SCAN+rVV10's median error was 17% (PBEsol 11%, LDA 14%, RPBE 41%), within our mark of 20%, but only 61% of clearly different pairs came in the right order, where we asked for 80%. Its eight values on Cu, Ag, Pt and Pb were all within 20%, and two on TiN(100) within 31%. On Nb(110) it was five times the measured value, whose surface probably held oxygen. Its dipoles were 28% under the measured one on Cu(111), and 76% under on Pt(111). In PBEsol tests, steps' energies on Cu(111), Cu(100), Ru(0001), Mo(110) and Ir(111) stayed within ±1.5% in slabs 16 to 24 Å thick. Al's were up to 17% higher at 18 Å than at 24 Å with a denser k-mesh and wider smearing, and their dipoles were up to 3.5 times as large, or of the other sign. From 24 to 36 Å, four of Al's then stayed within ±3%, though their dipoles still moved by 10 to 28%. One on Ir(110) varied by ±9% from 18 to 30 Å, one on Pb(100) by ±10% from 18 to 24 Å, and one on Pb(111) by ±13% from 18 to 36 Å. On wide terraces of Cu and Ag, a k-mesh 1.7 times as dense each way moved them by 1 to 3%. Relaxing in each method moved those on Cu, Ru, Mo and TiN(100) by at most 0.5%. None of 13 steps found a lower structure when shaken in a cell twice as long. For cobalt, r²SCAN+rVV10 may be unreliable. Unlike PBEsol, RPBE and the LDA, it puts the fcc crystal below the hcp one in our runs, and its energies of steps on fcc Co(100) are 53 to 71% above PBEsol's.", "step_energy_meV_per_period": {"r²SCAN+rVV10": 422, "PBEsol": 527, "RPBE": 420, "LDA": 565}, "step_energy_meV_per_ang": {"r²SCAN+rVV10": 170.2, "PBEsol": 215.2, "RPBE": 167.3, "LDA": 233.3}, "agreement": "The methods agree on its sign, and their range is 30% of their mean.", "changes_in_PBEsol's_energy_per_period_in_numerical_checks": {"a slab about 13 Å thick in place of 18": "-2 meV (0%)", "a k-mesh about 1.25 times as coarse each way": "+0 meV (0%)", "the two flat slabs of the nearest thicknesses in place of the line through all": "-5 meV (1%)"}, "vicinal_face's_surface_energy_J_per_m2": {"r²SCAN+rVV10": 2.911, "PBEsol": 2.748, "RPBE": 2.058, "LDA": 3.003}, "vicinal_face's_work_function_eV": {"r²SCAN+rVV10": 4.87, "PBEsol": 4.85, "RPBE": 4.52}, "step_dipole_debye_per_period": {"r²SCAN+rVV10": 0.211, "PBEsol": 0.208, "RPBE": 0.203}, "left_out": "That work function and the dipole aren't given in LDA, where the runs met their tolerance on the energy before the densities had settled enough for those.", "change_in_PBEsol's_dipole_on_the_thinner_slab": "+0.001 debye (1%)", "in_PBEsol": {"missing_neighbours_per_period_beyond_the_terraces'": 2.0, "estimate_from_the_terrace's_energy_and_square_roots_of_neighbour_counts_meV_per_period": 594, "fall_in_the_step's_energy_by_relaxation_meV_per_period": 29, "slab": {"face": "(223)", "atoms": {"Co": 42}, "thickness_in_the_terrace's_layers": 9.0, "cell_ang": [[2.448, 0.0, 0.0], [0.0, 10.094, 0.0], [0.0, 0.0, 29.2]], "upper_face's_atoms_that_lack_neighbours": ["Co at 1.84 2.19 23.10; 7 neighbours; moved by +0.00 -0.04 -0.11; bonds -2.0%; d centre -2.03 eV; 1.82 μB", "Co at 0.61 0.15 22.72; 9 neighbours; moved by +0.00 +0.01 -0.07; bonds -1.2%; d centre -2.08 eV; 1.69 μB", "Co at 1.84 8.17 22.32; 9 neighbours; moved by +0.00 +0.01 -0.04; bonds -0.8%; d centre -2.07 eV; 1.71 μB", "Co at 0.61 6.09 21.91; 9 neighbours; moved by +0.00 +0.01 -0.03; bonds -0.8%; d centre -2.08 eV; 1.71 μB", "Co at 1.84 4.02 21.58; 10 neighbours; moved by +0.00 +0.01 +0.05; bonds +0.0%; d centre -2.15 eV; 1.70 μB"]}}, "terrace's_surface_energy_J_per_m2": {"r²SCAN+rVV10": 2.698, "PBEsol": 2.455, "RPBE": 1.836, "LDA": 2.682}, "terrace's_work_function_eV": {"r²SCAN+rVV10": 5.19, "PBEsol": 5.17, "RPBE": 4.81, "LDA": 5.44}, "bulk_lattices_ang": {"r²SCAN+rVV10": {"a": 3.503}, "PBEsol": {"a": 3.462}, "RPBE": {"a": 3.552}, "LDA": {"a": 3.426}}, "bulk_moments_muB": {"r²SCAN+rVV10": 1.88, "PBEsol": 1.62, "RPBE": 1.7, "LDA": 1.53}, "run_times": ["r²SCAN+rVV10 fit of a bulk lattice, in VASP (1 atoms): 258 s on 16 vCPUs (AMD EPYC).", "PBEsol fit of a bulk lattice, in VASP (1 atoms): 46 s on 16 vCPUs (Intel Xeon).", "RPBE fit of a bulk lattice, in VASP (1 atoms): 104 s on 16 vCPUs (AMD EPYC).", "LDA fit of a bulk lattice, in VASP (1 atoms): 99 s on 16 vCPUs (AMD EPYC).", "PBEsol relaxation of a slab, in VASP (42 atoms): 2,373 s on 32 vCPUs (AMD EPYC).", "r²SCAN+rVV10 single point of a slab, in VASP (42 atoms): 8,677 s on 32 vCPUs (AMD EPYC).", "PBEsol relaxation of a slab, in VASP, 11 runs (4 to 30 atoms): 166 to 1,500 s each on 16 vCPUs (AMD EPYC, Intel Xeon).", "r²SCAN+rVV10 single point of a slab, in VASP, 12 runs (4 to 13 atoms): 410 to 7,332 s each on 16 vCPUs (AMD EPYC, Intel Xeon).", "PBEsol single point of a slab, in VASP, 2 runs (42 atoms): 2,816 to 4,666 s each on 32 vCPUs (AMD EPYC, Intel Xeon).", "PBEsol single point of a slab, in VASP, 13 runs (4 to 30 atoms): 155 to 5,614 s each on 16 vCPUs (AMD EPYC, Intel Xeon).", "RPBE single point of a slab, in VASP (42 atoms): 5,247 s on 32 vCPUs (Intel Xeon).", "RPBE single point of a slab, in VASP, 11 runs (4 to 13 atoms): 95 to 1,761 s each on 16 vCPUs (AMD EPYC, Intel Xeon).", "LDA single point of a slab, in VASP (42 atoms): 3,997 s on 32 vCPUs (AMD EPYC).", "LDA single point of a slab, in VASP, 13 runs (4 to 13 atoms): 125 to 2,178 s each on 16 vCPUs (AMD EPYC, Intel Xeon)."]}